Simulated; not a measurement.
{"series": "Responses to fields and strains: AlN with n Y on cation sites, in a cell of 48 formula units, as a film at -3% strain", "what_changes": "the number n", "about": "These values are gathered from the members' own records, and the series may have further members that aren't given here. A pair of members is compared in the methods that have both. The methods disagree on it if two put it in opposite orders, each by more than any stated margin, and it's otherwise too close to tell if one is within that margin. Signs are counted likewise. A percentage is null where the mean size is within the margin. Agreement between methods doesn't show that they're right.", "quantities": [{"quantity": "the wurtzite phase's static permittivity along c", "methods_and_checks": ["DFT, for one domain at 0 K, from structures that the learned potential PET-MAD proposed. Each functional has its own relaxations. Against measurements, the static permittivity of stress-free cells in r²SCAN+rVV10 had errors of −35 to +15% (9 values) in AlN and its alloys."], "members": [{"member": "n = 0 (Al48N48)", "r²SCAN+rVV10": 8.66, "r²SCAN": 8.69, "PBEsol": 9.24, "LDA": 9.0}, {"member": "n = 4 (Al44Y4N48)", "r²SCAN+rVV10": 9.61, "r²SCAN": 9.65, "PBEsol": 10.22, "LDA": 9.97}, {"member": "n = 8 (Al40Y8N48)", "r²SCAN+rVV10": 10.56, "r²SCAN": 10.61, "PBEsol": 11.19, "LDA": 10.95}, {"member": "n = 16 (Al32Y16N48)", "r²SCAN+rVV10": 12.21, "r²SCAN": 12.27, "PBEsol": 12.87, "LDA": 12.62}], "agreement": {"margin": 0.05, "all methods": {"on_each_member's_sign": {"agree": 4, "disagree": 0}, "on_each_pair's_order": {"agree": 6, "disagree": 0}}, "r²SCAN against r²SCAN+rVV10": {"on_each_member's_sign": {"agree": 4, "disagree": 0}, "on_each_pair's_order": {"agree": 6, "disagree": 0}, "mean_difference": 0.045, "mean_absolute_difference_as_percent_of_the_mean_size": 0.4, "mean_absolute_difference_in_changes_between_members_as_percent_of_their_mean_size": 0.9}, "PBEsol against r²SCAN+rVV10": {"on_each_member's_sign": {"agree": 4, "disagree": 0}, "on_each_pair's_order": {"agree": 6, "disagree": 0}, "mean_difference": 0.62, "mean_absolute_difference_as_percent_of_the_mean_size": 6.0, "mean_absolute_difference_in_changes_between_members_as_percent_of_their_mean_size": 2.2}, "LDA against r²SCAN+rVV10": {"on_each_member's_sign": {"agree": 4, "disagree": 0}, "on_each_pair's_order": {"agree": 6, "disagree": 0}, "mean_difference": 0.375, "mean_absolute_difference_as_percent_of_the_mean_size": 3.7, "mean_absolute_difference_in_changes_between_members_as_percent_of_their_mean_size": 2.1}}}, {"quantity": "the wurtzite phase's e33, in C/m²", "methods_and_checks": ["DFT, for one domain at 0 K, from structures that the learned potential PET-MAD proposed. Each functional has its own relaxations. Against measurements, the constants e of stress-free cells in r²SCAN+rVV10 had errors of −13 to +24% (14 values) in AlN and its alloys."], "members": [{"member": "n = 0 (Al48N48)", "r²SCAN+rVV10": 1.03, "r²SCAN": 0.98, "PBEsol": 1.08, "LDA": 1.14}, {"member": "n = 4 (Al44Y4N48)", "r²SCAN+rVV10": 1.14, "r²SCAN": 1.09, "PBEsol": 1.18, "LDA": 1.25}, {"member": "n = 8 (Al40Y8N48)", "r²SCAN+rVV10": 1.16, "r²SCAN": 1.11, "PBEsol": 1.21, "LDA": 1.27}, {"member": "n = 16 (Al32Y16N48)", "r²SCAN+rVV10": 1.34, "r²SCAN": 1.28, "PBEsol": 1.41, "LDA": 1.47}], "agreement": {"margin": 0.015, "all methods": {"on_each_member's_sign": {"agree": 4, "disagree": 0}, "on_each_pair's_order": {"agree": 6, "disagree": 0}}, "r²SCAN against r²SCAN+rVV10": {"on_each_member's_sign": {"agree": 4, "disagree": 0}, "on_each_pair's_order": {"agree": 6, "disagree": 0}, "mean_difference": -0.0525, "mean_absolute_difference_as_percent_of_the_mean_size": 4.5, "mean_absolute_difference_in_changes_between_members_as_percent_of_their_mean_size": 3.2}, "PBEsol against r²SCAN+rVV10": {"on_each_member's_sign": {"agree": 4, "disagree": 0}, "on_each_pair's_order": {"agree": 6, "disagree": 0}, "mean_difference": 0.0525, "mean_absolute_difference_as_percent_of_the_mean_size": 4.5, "mean_absolute_difference_in_changes_between_members_as_percent_of_their_mean_size": 9.5}, "LDA against r²SCAN+rVV10": {"on_each_member's_sign": {"agree": 4, "disagree": 0}, "on_each_pair's_order": {"agree": 6, "disagree": 0}, "mean_difference": 0.115, "mean_absolute_difference_as_percent_of_the_mean_size": 9.9, "mean_absolute_difference_in_changes_between_members_as_percent_of_their_mean_size": 6.3}}}, {"quantity": "the wurtzite phase's d33 with its plane clamped, in pm/V", "methods_and_checks": ["DFT, for one domain at 0 K, from structures that the learned potential PET-MAD proposed. Each functional has its own relaxations. Against measurements, the constants d of stress-free cells in r²SCAN+rVV10 had errors of −22 to +28% (9 values) in AlN and its alloys."], "members": [{"member": "n = 0 (Al48N48)", "r²SCAN+rVV10": 2.17, "r²SCAN": 2.08, "PBEsol": 2.45, "LDA": 2.47}, {"member": "n = 4 (Al44Y4N48)", "r²SCAN+rVV10": 2.84, "r²SCAN": 2.74, "PBEsol": 3.18, "LDA": 3.2}, {"member": "n = 8 (Al40Y8N48)", "r²SCAN+rVV10": 3.28, "r²SCAN": 3.16, "PBEsol": 3.68, "LDA": 3.7}, {"member": "n = 16 (Al32Y16N48)", "r²SCAN+rVV10": 4.78, "r²SCAN": 4.59, "PBEsol": 5.36, "LDA": 5.36}], "agreement": {"margin": 0.05, "all methods": {"on_each_member's_sign": {"agree": 4, "disagree": 0}, "on_each_pair's_order": {"agree": 6, "disagree": 0}}, "r²SCAN against r²SCAN+rVV10": {"on_each_member's_sign": {"agree": 4, "disagree": 0}, "on_each_pair's_order": {"agree": 6, "disagree": 0}, "mean_difference": -0.125, "mean_absolute_difference_as_percent_of_the_mean_size": 3.8, "mean_absolute_difference_in_changes_between_members_as_percent_of_their_mean_size": 3.9}, "PBEsol against r²SCAN+rVV10": {"on_each_member's_sign": {"agree": 4, "disagree": 0}, "on_each_pair's_order": {"agree": 6, "disagree": 0}, "mean_difference": 0.4, "mean_absolute_difference_as_percent_of_the_mean_size": 12.2, "mean_absolute_difference_in_changes_between_members_as_percent_of_their_mean_size": 11.6}, "LDA against r²SCAN+rVV10": {"on_each_member's_sign": {"agree": 4, "disagree": 0}, "on_each_pair's_order": {"agree": 6, "disagree": 0}, "mean_difference": 0.415, "mean_absolute_difference_as_percent_of_the_mean_size": 12.7, "mean_absolute_difference_in_changes_between_members_as_percent_of_their_mean_size": 10.9}}}, {"quantity": "the wurtzite phase's thickness coupling kt², in %", "methods_and_checks": ["DFT, for one domain at 0 K, from structures that the learned potential PET-MAD proposed. Each functional has its own relaxations. Against measurements, the coupling of stress-free cells in r²SCAN+rVV10 had errors of −4 to +94% (7 values) in AlN and its alloys."], "members": [{"member": "n = 0 (Al48N48)", "r²SCAN+rVV10": 2.8, "r²SCAN": 2.6, "PBEsol": 3.1, "LDA": 3.4}, {"member": "n = 4 (Al44Y4N48)", "r²SCAN+rVV10": 3.7, "r²SCAN": 3.4, "PBEsol": 4.0, "LDA": 4.3}, {"member": "n = 8 (Al40Y8N48)", "r²SCAN+rVV10": 3.9, "r²SCAN": 3.6, "PBEsol": 4.3, "LDA": 4.6}, {"member": "n = 16 (Al32Y16N48)", "r²SCAN+rVV10": 5.6, "r²SCAN": 5.1, "PBEsol": 6.2, "LDA": 6.6}], "agreement": {"margin": 0.15, "all methods": {"on_each_member's_sign": {"agree": 4, "disagree": 0}, "on_each_pair's_order": {"agree": 6, "disagree": 0}}, "r²SCAN against r²SCAN+rVV10": {"on_each_member's_sign": {"agree": 4, "disagree": 0}, "on_each_pair's_order": {"agree": 6, "disagree": 0}, "mean_difference": -0.325, "mean_absolute_difference_as_percent_of_the_mean_size": 8.1, "mean_absolute_difference_in_changes_between_members_as_percent_of_their_mean_size": 10.5}, "PBEsol against r²SCAN+rVV10": {"on_each_member's_sign": {"agree": 4, "disagree": 0}, "on_each_pair's_order": {"agree": 6, "disagree": 0}, "mean_difference": 0.4, "mean_absolute_difference_as_percent_of_the_mean_size": 10.0, "mean_absolute_difference_in_changes_between_members_as_percent_of_their_mean_size": 11.6}, "LDA against r²SCAN+rVV10": {"on_each_member's_sign": {"agree": 4, "disagree": 0}, "on_each_pair's_order": {"agree": 6, "disagree": 0}, "mean_difference": 0.725, "mean_absolute_difference_as_percent_of_the_mean_size": 18.1, "mean_absolute_difference_in_changes_between_members_as_percent_of_their_mean_size": 15.1}}}, {"quantity": "the wurtzite phase's C33, in GPa", "methods_and_checks": ["DFT, for one domain at 0 K, from structures that the learned potential PET-MAD proposed. Each functional has its own relaxations. Against measurements, the stiffness of stress-free cells in r²SCAN+rVV10 had errors of −16 to +14% (19 values) in AlN and its alloys."], "members": [{"member": "n = 0 (Al48N48)", "r²SCAN+rVV10": 475.0, "r²SCAN": 473.0, "PBEsol": 441.0, "LDA": 463.0}, {"member": "n = 4 (Al44Y4N48)", "r²SCAN+rVV10": 400.0, "r²SCAN": 398.0, "PBEsol": 372.0, "LDA": 390.0}, {"member": "n = 8 (Al40Y8N48)", "r²SCAN+rVV10": 352.0, "r²SCAN": 351.0, "PBEsol": 328.0, "LDA": 343.0}, {"member": "n = 16 (Al32Y16N48)", "r²SCAN+rVV10": 281.0, "r²SCAN": 279.0, "PBEsol": 262.0, "LDA": 275.0}], "agreement": {"margin": 1.5, "all methods": {"on_each_member's_sign": {"agree": 4, "disagree": 0}, "on_each_pair's_order": {"agree": 6, "disagree": 0}}, "r²SCAN against r²SCAN+rVV10": {"on_each_member's_sign": {"agree": 4, "disagree": 0}, "on_each_pair's_order": {"agree": 6, "disagree": 0}, "mean_difference": -1.75, "mean_absolute_difference_as_percent_of_the_mean_size": 0.5, "mean_absolute_difference_in_changes_between_members_as_percent_of_their_mean_size": 0.5}, "PBEsol against r²SCAN+rVV10": {"on_each_member's_sign": {"agree": 4, "disagree": 0}, "on_each_pair's_order": {"agree": 6, "disagree": 0}, "mean_difference": -26.2, "mean_absolute_difference_as_percent_of_the_mean_size": 7.0, "mean_absolute_difference_in_changes_between_members_as_percent_of_their_mean_size": 7.8}, "LDA against r²SCAN+rVV10": {"on_each_member's_sign": {"agree": 4, "disagree": 0}, "on_each_pair's_order": {"agree": 6, "disagree": 0}, "mean_difference": -9.25, "mean_absolute_difference_as_percent_of_the_mean_size": 2.5, "mean_absolute_difference_in_changes_between_members_as_percent_of_their_mean_size": 3.0}}}]}